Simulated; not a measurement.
{"formula": "Ga2SeS2", "space_group": "Imm2", "property": "electric field gradients and quadrupole couplings", "method": {"name": "r²SCAN", "program": "dft", "known_error": "In our tests on 74 crystals, 83 quadrupole couplings of various elements lay typically 10% from the measured ones, and within 25% four times in five, though small ones can be far off."}, "notes": ["The gradients are for atoms at rest. Vzz is the tensor's principal value of largest size. A coupling is the size of eQVzz/h, for the isotope's tabulated quadrupole moment Q (Stone, IAEA, INDC(NDS)-0833, 2021).", "The remaining notes are on the crystal's structure and ground state.", "The gap in r²SCAN is typically 20 to 30% too narrow, by our tests."], "structure": {"cell": {"a": 3.703, "b": 11.458, "c": 5.411}, "sites": [["Ga", "4d", 0, 0.1619, 0], ["Se", "2a", 0, 0, 0.2591], ["S", "4d", 0, 0.3308, 0.2391]], "relaxed_in": "r²SCAN", "starting_structure": "a calculated one, made by putting other elements into a structure from the Materials Project or the Crystallography Open Database and relaxing it with the learned potential PET-OMat"}, "values": {"sites": {"Ga": {"Vzz_1e21_V_per_m2": -5.25, "asymmetry": 0.19, "Vzz_axis": "towards a neighbouring Se", "isotope": "69Ga", "quadrupole_coupling_size_MHz": 21.7, "highest_NQR_line_MHz": 10.9}, "Se": {"Vzz_1e21_V_per_m2": -38.2, "asymmetry": 0.41}, "S": {"Vzz_1e21_V_per_m2": -10.5, "asymmetry": 0.01, "isotope": "33S", "quadrupole_coupling_size_MHz": 17.6, "highest_NQR_line_MHz": 8.79}}}, "ground_state": {"method": "r²SCAN", "program": "dft", "energy_above_hull_meV_per_atom": 15, "magnetic_order": "none"}, "notes_on_the_results": {"notes": ["By Löwdin's projections, Ga's p orbital along the axis of Vzz holds 0.59 electrons, and the two across it 0.54 each on average. These counts move charge from anions to cations, so they compare only between sites with like neighbours, and to about 0.03 electron. In our tests an imbalance of under 0.2 electron followed the gradient poorly.", "The remaining notes are on the crystal's structure and ground state.", "The crystal lies 15 meV per atom above another structure of this formula, one built by analogy with a form of Ga₂TeS₂, in space group I4_1md."]}, "run_times": {"this_property": ["r²SCAN single point with electric field gradients (5 atoms, 320 k-points): 9 s on 4 vCPUs (AMD EPYC).", "r²SCAN single point (5 atoms, 320 k-points): 13 s on 4 vCPUs (AMD EPYC).", "Together these used 88 vCPU-seconds."]}}